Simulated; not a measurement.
{"formula": "Ag6Se2ClF", "space_group": "R3", "property": "relaxed structure and formation energy", "method": {"name": "r²SCAN", "program": "dft", "known_error": "On compounds other than oxides and halides in our tests, it missed measured formation enthalpies by 0.06 eV per atom and volumes by 1.6% on average. Its competing phases and elements may have used any of our builds. Put on one zero, their energies agreed within 0.13 meV per atom in nine of ten, but about one magnetic run in fifty ended in another state."}, "notes": ["The hull is built from a list of measured and predicted phases of these elements, in the same method. Most of those were relaxed by a learned potential and then loosely by DFT, which in a few left the potential's cell as it was.", "In our tests the cohesive energies of 22 transition metals missed by 0.4 eV per atom on average, and a compound carries its elements' errors in proportion.", "A label such as Ag1 counts that element's sites, in the structure's order.", "The formation energy is relative to fcc Ag, trigonal Se, Cl₂ molecules and F₂ molecules.", "Our list of phases has no other structure of this formula, so none was compared.", "r²SCAN puts Cu's and Ag's filled d levels too high, so such a compound's gap is typically 0.6 to 1.1 eV too narrow, and can close."], "caution": "Some of these results are doubtful; see the notes after them.", "structure": {"cell": {"a": 6.352, "c": 17.221}, "sites": [["Ag", "9b", 0, 0.56, 0], ["Ag", "9b", 0.0744, 0.2964, 0.5359], ["Se", "3a", 0, 0, 0.2247], ["Se", "3a", 0, 0, 0.7717], ["Cl", "3a", 0, 0, -0.0027], ["F", "3a", 0, 0, 0.4299]], "relaxed_in": "r²SCAN", "before_relaxation": {"source": "a calculated one from the Alexandria database", "space_group": "R3", "cell": {"a": 6.685, "c": 16.829}, "sites": [["Ag", "9b", 0.0376, 0.5762, 0], ["Ag", "9b", 0.1008, 0.3779, 0.5385], ["Se", "3a", 0, 0, 0.2185], ["Se", "3a", 0, 0, 0.7476], ["Cl", "3a", 0, 0, 0.0063], ["F", "3a", 0, 0, 0.4988]]}}, "values": {"formation_energy_eV_per_atom": -0.429, "energy_above_hull_meV_per_atom": 29, "cohesive_energy_eV_per_atom": 2.87, "band_gap_eV": 0.62, "gap_is_direct": false, "least_direct_gap_eV": 1.13, "density_g_per_cm3": 7.12, "volume_Å3_per_atom": 20.06, "magnetic_order": "none", "dimensions_of_bonding": 3, "is_polar": true, "nearest_neighbours_Å": {"Ag–F": 2.49, "Ag–Se": 2.6, "Ag–Cl": 2.8}, "neighbours": {"Ag1": "1 F at 2.51 Å, 2 Se at 2.60 and 2.65 Å, 1 Cl at 2.80 Å and 6 Ag (1 at 2.81, 1 at 2.95 and 4 at 3.24 Å)", "Ag2": "1 F at 2.49 Å, 2 Se at 2.68 and 2.74 Å, 4 Ag (1 at 2.81, 2 at 2.94 and 1 at 2.95 Å) and 1 Cl at 3.04 Å", "Se1": "6 Ag (3 at 2.65 and 3 at 2.74 Å)", "Se2": "6 Ag (3 at 2.60 and 3 at 2.68 Å)", "Cl": "6 Ag (3 at 2.80 and 3 at 3.04 Å)", "F": "6 Ag (3 at 2.49 and 3 at 2.51 Å)"}, "lowest_mixture_of_other_formulas": [{"formula": "Ag3SeF", "space_group": "P2_1/c", "share_of_atoms": 0.5, "formation_energy_eV_per_atom": -0.573, "structure_is_from": "OQMD"}, {"formula": "Ag5Se2Cl", "space_group": "Pnma", "share_of_atoms": 0.4, "formation_energy_eV_per_atom": -0.269, "structure_is_by_analogy": true}, {"formula": "AgCl", "space_group": "Fm-3m", "share_of_atoms": 0.1, "formation_energy_eV_per_atom": -0.642, "structure_is_from": "the Materials Project"}], "energy_above_that_mixture_meV_per_atom": 29}, "notes_on_the_results": {"notes": ["DFT reaches this structure both by itself and after a learned potential has taken the relaxation's first steps. No distortion of lower symmetry was looked for, except any that an order of spins or orbitals brings, so the crystal may be unstable against one.", "With a gap as narrow as this crystal's, r²SCAN can put the wrong valley lowest, as it does in Ge.", "The crystal's relaxation moved far from the starting structure.", "Through its 2 Se, 1 Cl and 1 F, each Ag shares edges with 4 Ag, and corners with 12 Ag (Ag–Se/Cl/F–Ag 61 to 157°).", "No moments survive from a start with parallel spins.", "The band gap is indirect, from a point near k = (0.24, 0.2, 1.21) to Γ. The least direct gap lies at a point near k = (0, 0, 1.33). Here k is in the reciprocal axes of the conventional cell."]}, "run_times": {"relaxation_and_ground_state": ["The learned potential PET-MAD, first guess at the structure, which DFT may not use (10 atoms): 12 s on 4 vCPUs (AMD EPYC).", "r²SCAN single point, 4 runs (10 atoms): from 23 s (50 k-points, spin-polarised) to 31 s (6×6×6 k-mesh) on 4 vCPUs (Intel Xeon), summing to 1.7 min.", "r²SCAN relaxation, 2 runs (10 atoms): 13 s (6×6×6 k-mesh, 2 steps) and 14 s (98 k-points, 7 steps) on 16 vCPUs (Intel Xeon).", "r²SCAN relaxation, 2 runs (10 atoms): 13 s (4×4×4 k-mesh, 2 steps) and 36 s (50 k-points, 10 steps) on 4 vCPUs (Intel Xeon).", "r²SCAN single point with band energies (10 atoms, 5×5×5 k-mesh, bands at 145 k-points): 9 s on 16 vCPUs (AMD EPYC).", "r²SCAN single point with band energies, 2 runs (10 atoms, 5×5×5 k-mesh): 25 s (bands at 15 k-points) and 33 s (bands at 47 k-points) on 4 vCPUs (Intel Xeon).", "Together these used 24 vCPU-minutes."]}}